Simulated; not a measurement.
{"formula": "Na2Ca4ZrNbSi4O17F", "space_group": "P2_1", "property": "effective masses", "method": {"name": "r²SCAN without spin–orbit coupling or phonons, as the bare bands' conductivity masses, averaged over each edge's carriers at 300 K", "program": "The DFT code and BoltzTraP2 26.3.1"}, "notes": ["A carrier's mass is the harmonic mean over directions.", "The distance to the next band is the least at one k-point, among the states within 0.1 eV of the edge.", "A density-of-states mass gives the effective density of states at 300 K, and can lie under the conductivity mass where a band isn't parabolic.", "Values are capped at 50 mₑ. A heavier mass is only rough, and the interpolation's noise can make it far too light.", "Coordinates of k are in the reciprocal axes of the conventional cell.", "The remaining notes are on the crystal's structure and ground state.", "In a wide-gap oxide of Ti, V, Nb, Ta, Mo or W, the gap in r²SCAN is typically 0 to 15% below the measured edge of absorption, by our tests."], "caution": "Some of these results are doubtful; see the notes after them.", "values": {"electron_mass_mₑ": "over 50", "electron_masses_by_direction_mₑ": {"along b": 40, "at 2° from c": "over 50", "at 2° from the normal to the bc plane": "over 50"}, "electron_density_of_states_mass_mₑ": 20, "effective_density_of_conduction_states_at_300_K_per_cm3": 2.2e+21, "conduction_bottom_at": "zone-boundary point k = (0, 0, 0.5)", "distance_to_the_next_conduction_band_eV": 0.0, "hole_mass_mₑ": 12, "hole_masses_by_direction_mₑ": {"along a": 8.1, "along b": 8.6, "normal to the ab plane": "over 50"}, "hole_density_of_states_mass_mₑ": 7.9, "effective_density_of_valence_states_at_300_K_per_cm3": 5.6e+20, "valence_top_at": "zone-boundary point k = (0.5, 0, −0.5)", "distance_to_the_next_valence_band_eV": 0.0}, "structure": {"cell": {"a": 7.294, "b": 10.259, "c": 10.837, "beta": 108.96}, "sites": [["Na", "2a", 0.0524, 0, 0.3675], ["Na", "2a", 0.1874, 0.1492, 0.122], ["Ca", "2a", 0.0531, 0.3801, 0.3481], ["Ca", "2a", 0.1989, 0.7645, 0.1533], ["Ca", "2a", 0.2989, 0.262, 0.854], ["Ca", "2a", 0.4461, 0.4916, 0.6337], ["Zr", "2a", 0.4467, 0.8734, 0.658], ["Nb", "2a", 0.3037, 0.6346, 0.865], ["Si", "2a", 0.0648, 0.6943, 0.4391], ["Si", "2a", 0.135, 0.4464, 0.0721], ["Si", "2a", 0.3034, 0.956, 0.921], ["Si", "2a", 0.3756, 0.1952, 0.5665], ["O", "2a", 0.0194, 0.7193, 0.2864], ["O", "2a", 0.0641, 0.7022, 0.7777], ["O", "2a", 0.0795, 0.981, 0.9171], ["O", "2a", 0.1151, 0.3209, 0.9814], ["O", "2a", 0.1386, 0.2055, 0.524], ["O", "2a", 0.1521, 0.5524, 0.4903], ["O", "2a", 0.1816, 0.8182, 0.5256], ["O", "2a", 0.2021, 0.5794, 0.0178], ["O", "2a", 0.2716, 0.4192, 0.2219], ["O", "2a", 0.274, 0.4747, 0.7856], ["O", "2a", 0.2912, 0.9586, 0.7678], ["O", "2a", 0.3795, 0.8169, 0.9899], ["O", "2a", 0.4092, 0.3007, 0.4633], ["O", "2a", 0.4191, 0.0819, 0.9961], ["O", "2a", 0.4275, 0.0471, 0.5402], ["O", "2a", 0.4558, 0.6988, 0.7557], ["O", "2a", 0.4784, 0.2524, 0.71], ["F", "2a", 0.2432, 0.9699, 0.2396]], "relaxed_in": "r²SCAN", "starting_structure": "a calculated one from the Materials Project"}, "ground_state": {"method": "r²SCAN", "program": "dft", "energy_above_hull_meV_per_atom": 0, "magnetic_order": "none"}, "notes_on_the_results": {"notes": ["The conduction band comes within 0.02 eV of its bottom at the zone-boundary point k = (0.5, 0, −0.5) too.", "Electrons, whose edge lies at the zone-boundary point k = (0, 0, 0.5): 40.0 mₑ along b, 130 at 2° from c and 1700 at 2° from the normal to the bc plane, with a harmonic mean of 90. Their band comes within 0.02 eV of that edge at the zone-boundary point k = (0.5, 0, −0.5), where the gap counts as direct. Their density-of-states mass, with all bands and valleys, is 20.0 mₑ. At the edge's own wavevector, the next band lies 0.06 eV higher. Among the states within 0.1 eV of the edge, that vertical distance falls to zero.", "Holes, whose edge lies at the zone-boundary point k = (0.5, 0, −0.5): 8.09 mₑ along a, 8.64 along b and 88 normal to the ab plane, with a harmonic mean of 12.0. Their density-of-states mass, with all bands and valleys, is 7.92 mₑ. At the edge's own wavevector, the next band lies 0.14 eV lower. Among the states within 0.1 eV of the edge, that vertical distance falls to zero.", "The remaining notes are on the crystal's structure and ground state.", "Learned potentials relaxed some other structures of this formula and put them higher, and DFT didn't calculate them, so one may still be lower."], "on_the_method": {"known_error": "We have no test on bands as narrow as its electrons' and holes', whose masses depend strongly on the functional, and whose real carriers often hop as small polarons."}}, "run_times": {"this_property": ["r²SCAN single point with band energies, 6 runs (60 atoms, 20 k-points): from 18 s (bands at 1 k-point) to 5.9 min (bands at 320 k-points) on 16 vCPUs (AMD EPYC), summing to 15 min.", "BoltzTraP2, band interpolation and Boltzmann transport (60 atoms, 13 bands, 160 irreducible k-points): 4 s on 4 vCPUs (AMD EPYC).", "Together these used 4.1 vCPU-hours."]}}